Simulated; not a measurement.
{"formula": "La3Pd4Ga2", "space_group": "C2/m", "property": "electric field gradients and quadrupole couplings", "method": {"name": "r²SCAN", "program": "our DFT code", "known_error": "In our tests on 74 crystals, 83 quadrupole couplings of various elements lay typically 10% from the measured ones, and within 25% four times in five, though small ones can be far off."}, "notes": ["The gradients are for atoms at rest. Vzz is the tensor's principal value of largest size. A coupling is the size of eQVzz/h, for the isotope's tabulated quadrupole moment Q (Stone, IAEA, INDC(NDS)-0833, 2021). A site's number counts its element's sites in the structure's order."], "caution": "Some of these results are doubtful; see the notes after them.", "values": {"sites": {"La1": {"Vzz_1e21_V_per_m2": -12.1, "asymmetry": 0.61, "isotope": "139La", "quadrupole_coupling_size_MHz": 60.5, "highest_NQR_line_MHz": 12.5}, "La2": {"Vzz_1e21_V_per_m2": 7.02, "asymmetry": 0.31, "isotope": "139La", "quadrupole_coupling_size_MHz": 35.0, "highest_NQR_line_MHz": 7.42}, "Pd1": {"Vzz_1e21_V_per_m2": 14.5, "asymmetry": 0.54, "isotope": "105Pd", "quadrupole_coupling_size_MHz": 231, "highest_NQR_line_MHz": 66.0}, "Pd2": {"Vzz_1e21_V_per_m2": 12.2, "asymmetry": 0.08, "isotope": "105Pd", "quadrupole_coupling_size_MHz": 195, "highest_NQR_line_MHz": 58.6}, "Ga": {"Vzz_1e21_V_per_m2": 6.31, "asymmetry": 0.16, "Vzz_axis": "at 81° to its shortest bond (to Pd)", "isotope": "69Ga", "quadrupole_coupling_size_MHz": 26.1, "highest_NQR_line_MHz": 13.1}}}, "structure": {"cell": {"a": 10.37, "b": 4.443, "c": 8.781, "beta": 98.74}, "sites": [["La", "2a", 0, 0, 0], ["La", "4i", 0.3798, 0, 0.6184], ["Pd", "4i", 0.0885, 0, 0.6396], ["Pd", "4i", 0.278, 0, 0.9133], ["Ga", "4i", 0.3127, 0, 0.2166]], "relaxed_in": "r²SCAN", "starting_structure": "a calculated one from the Alexandria database"}, "ground_state": {"method": "r²SCAN", "program": "our DFT code", "energy_above_hull_meV_per_atom": 41, "magnetic_order": "none"}, "notes_on_the_results": {"notes": ["By Löwdin's projections, Ga's p orbital along the axis of Vzz holds 0.75 electrons, and the two across it 0.83 each on average. These counts move charge from anions to cations, so they compare only between sites with like neighbours, and to about 0.03 electron. In our tests an imbalance of under 0.2 electron followed the gradient poorly.", "The gradient at Pd1 and Pd2 is what is left of large parts that cancel. In our repeats of gradients over 0.3 × 10²¹ V/m² that passed our other checks, our DFT code's and VASP's sizes differed by over a quarter at 3 of 36 sites of Pd and 12 of 55 of Pt.", "At La1, La2, Pd1 and Pd2, a coarser mesh of k-points may change the gradient by up to a quarter, or by 0.04 × 10²¹ V/m² where it is small.", "The remaining notes are on the crystal's structure and ground state.", "Another structure of this formula, one from Alexandria in space group C2/m too but with its atoms arranged differently, lies 21 meV per atom below the crystal."]}, "run_times": {"this_property": ["Our DFT code, r²SCAN single point with electric field gradients, 2 runs (9 atoms): 13 s (960 k-points) and 27 s (2,240 k-points) on 16 vCPUs (AMD EPYC).", "Our DFT code, r²SCAN single point (9 atoms, 480 k-points): 34 s on 16 vCPUs (Intel Xeon).", "Together these used 20 vCPU-minutes."]}}